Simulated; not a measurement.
{"formula": "Tl2CS3", "space_group": "C2/c", "property": "lattice thermal conductivity", "of": {"temperature_K": 300}, "method": {"name": "the phonons' Boltzmann equation with three-phonon, four-phonon and isotope scattering, and wave-like tunnelling between branches, on forces from r²SCAN+rVV10", "program": "The DFT code, phono3py 4.13 and FourPhonon 1.3, with our own scripts for the force constants", "known_error": "In our tests near 300 K, some in PBEsol, crystals that were too anharmonic for this method or had imaginary modes came out at 0.3 to 4 times the measured value."}, "notes": ["The crystal is taken as perfectly ordered, and any mixing of its elements on one kind of site, as in a solid solution, would usually lower the conductivity, and greatly if their masses differ widely.", "Wavevectors q are in the reciprocal axes of the conventional cell.", "The vibrations are calculated without spin–orbit coupling, which can shift them with such heavy atoms.", "The remaining notes are on the crystal's structure and ground state.", "The gap in r²SCAN+rVV10 is typically 20 to 30% too narrow, by our tests."], "caution": "Some of these results are doubtful; see the notes after them.", "structure": {"cell": {"a": 11.365, "b": 6.227, "c": 9.114, "beta": 118.24}, "sites": [["Tl", "8f", 0.1614, 0.1761, 0.13], ["C", "4e", 0, 0.5456, 0.25], ["S", "4e", 0, 0.8219, 0.25], ["S", "8f", 0.1127, 0.4064, 0.4213]], "relaxed_in": "r²SCAN+rVV10", "starting_structure": "a calculated one from the Materials Project"}, "values": {"conductivity_W_per_m_K": null}, "ground_state": {"method": "r²SCAN+rVV10", "program": "dft", "energy_above_hull_meV_per_atom": 90, "magnetic_order": "none"}, "notes_on_the_results": {"notes": ["The conductivity isn't settled, since the calculation gives its phonons a mean width of 11.6% of their frequencies, which is too wide for the method, whose limit is 8%. That width may be the method's error, since the crystal has stiff bonds, with phonons up to 911 cm⁻¹, and where such bonds swing, as in a molecular ion, this method can overstate four-phonon scattering. Without four-phonon scattering, whose calculated rates are unsure once they are so high, the mean width would be 6.6%. The fitted force constants give no imaginary phonon.", "The solution itself came to 0.32 W/(m K), as a mean over directions. That and the figures below may be far off, and count as no values. In our tests, crystals that were too anharmonic mostly came out at 0.4 to 0.9 times their measured conductivities, but CuI at 4 times. The force constants were fitted to the forces in 118 randomly displaced supercells, with Born charges found by perturbation theory with r²SCAN.", "By direction, the solution came to 0.32 W/(m K) along a, 0.29 along b and 0.34 along c.", "The heat capacity is 1.48 MJ/(m³ K). In displacements as large as classical thermal motion's, the cubic forces are 18% of the harmonic ones. The strongest bonds set that figure, which says little of a loosely held atom. Over all the modes, most of which carry little heat, the phonons' widths are on average 11.6% of their frequencies, and would be 6.6% without four-phonon scattering. Four-phonon collisions make 31% of the scattering of those that carry the heat.", "Half of the heat is carried by phonons below 18 cm⁻¹, and nine tenths below 95, in a spectrum that reaches 911 and whose widest gap runs from 513 to 884. Half is carried by free paths of over 6.5 nm, in modes that hold 0.67% of the heat capacity. Half is carried by phonons that are faster than 1.0 km/s, and half by those that live longer than 5.5 ps. These medians follow whichever modes still carry the heat, so more scattering can raise them.", "By frequency, in steps of 20 cm⁻¹ from zero, the shares of the heat are 58, 22, 7, 1, 3, 2 and 2%, with 4% above 140. By branch, counted from the lowest at each wavevector, the first 6 carry 21, 26, 22, 3, 4 and 2%, and the other 30 together 21%.", "These are the 8 modes with the largest shares of the heat on this mesh of 770 wavevectors, each with its number of equivalent wavevectors, its frequency, speed and lifetime, and their joint share: branch 2 at q = (0, 0, 1/7), ×2, 6 cm⁻¹, 1.3 km/s, 51 ps, 3.2%; branch 3 at q = (0, 0, 1/7), ×2, 14 cm⁻¹, 2.3 km/s, 14 ps, 2.8%; branch 3 at q = (0, 1/11, 0), ×2, 10 cm⁻¹, 1.9 km/s, 22 ps, 2.5%; branch 2 at q = (1/5, 1/11, −1/7), ×4, 11 cm⁻¹, 1.3 km/s, 22 ps, 2.4%; branch 3 at q = (1/5, 0, 0), ×2, 15 cm⁻¹, 2.1 km/s, 12 ps, 2.3%; branch 3 at q = (1/5, 0, −1/7), ×2, 16 cm⁻¹, 2.3 km/s, 10 ps, 2.3%; branch 3 at q = (0, 1/11, 1/7), ×4, 16 cm⁻¹, 2.0 km/s, 8.1 ps, 2.2%; branch 1 at q = (0, 1/11, 1/7), ×4, 9 cm⁻¹, 1.5 km/s, 15 ps, 2.1%. The modes nearest Γ also stand for the longer waves that the mesh misses, so their shares, and those of the lowest frequencies, depend on the mesh. The four-phonon rates are sampled at random, so the lifetime and share of a mode that is scattered mostly that way can be far off.", "It would be 33% higher without four-phonon scattering, 2% higher with one isotope of each element, and the same by relaxation times, which treat every collision as resisting the flow. Tunnelling between modes gives 43% of it, or 0.14 W/(m K), which is left out of the shares of the heat above. Our own correction for the longest sound waves, which phono3py's mesh samples poorly, gives 9% of the conductivity. In grains of 100 nm, whose walls scatter every phonon, it is 0.30 W/(m K), or 94% as much. That includes 0.14 W/(m K) of tunnelling, which was calculated again with the walls' scattering added to the modes' widths. Of the heat in those grains, tunnelling aside, half is carried below 19 cm⁻¹ and nine tenths below 102, and the lowest three branches carry 66%. With tunnelling, the conductivity within such a grain is 0.29 W/(m K) along a, 0.27 along b and 0.32 along c. Tunnelling isn't calculated again for the mean values without four-phonon scattering and with one isotope of each element, but is held at 0.14 W/(m K).", "By the fitted force constants, the lowest optical mode at Γ is 31 cm⁻¹, with 94% of its kinetic energy on Tl; and the lowest mode of the waves that double the cell, at q = (0, 0, 1/2), is 17 cm⁻¹, with 89% of its kinetic energy on Tl. Under 40 cm⁻¹ the fit can be off by tens of cm⁻¹, and can hide a weak instability. A mode can be low because its atoms are heavy, so these shares needn't show which atom is held most loosely.", "At 300 K its phonons are strongly damped. Heat then also shifts their frequencies, which is left out, and can change the value by a third or more. The widths and the four-phonon share may be too high, and the conductivity too low, since the crystal has stiff bonds, with phonons up to 911 cm⁻¹, and where such bonds swing, as in a molecular ion, this method can overstate four-phonon scattering.", "A separate calculation of its harmonic spectrum, by frozen waves, found no imaginary mode at its own wavevectors."]}, "run_times": {"this_property": ["Drawing of randomly displaced supercells: 2 s on 4 vCPUs (Intel Xeon).", "r²SCAN+rVV10 single point, 122 runs: from 6 s (36 atoms, 2×2×2 k-mesh) to 27 s (60 atoms, 2×2×2 k-mesh) on 16 vCPUs, summing to 21 min.", "r²SCAN DFPT permittivity and Born charges with their ground state (12 atoms, 60 k-points, further k-points of its own for the field's response): 17 s on 16 vCPUs (AMD EPYC).", "phono3py and FourPhonon, phonon Boltzmann transport with three-phonon scattering and randomly sampled four-phonon processes, after a fit of force constants to given forces (12 atoms, 770 three-phonon q-points): 7.4 min on 16 vCPUs (AMD EPYC).", "Together these used 7.6 vCPU-hours."]}}